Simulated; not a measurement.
{"formula": "La4SnBi2", "space_group": "I-42d", "property": "magnetic ground state among collinear orders", "method": {"name": "r²SCAN+rVV10", "program": "dft", "known_error": "On metals with no moment on V to Ni or in an f shell in our tests, it told rightly whether a magnet has a net moment or is an antiferromagnet in 4 of 7, gave moments to 7 of 18 that have no magnetic order, and made weak magnets' moments several times too large. Its competing phases and elements may have used any of our builds. Put on one zero, their energies agreed within 0.13 meV per atom in nine of ten, but about one magnetic run in fifty ended in another state."}, "notes": ["The moments are spins alone, and a site's is that within a sphere whose radius is about 0.4 of its atom's shortest bond.", "The values with spin–orbit coupling rest on a further run, with no atom moved and the spins started along c. All the others leave it out.", "The polarisation is averaged over about 0.1 eV."], "caution": "Some of these results are doubtful; see the notes after them.", "structure": {"cell": {"a": 9.815, "c": 9.87}, "sites": [["La", "16e", 0.069, 0.1826, 0.3006], ["Sn", "4a", 0, 0, 0], ["Bi", "8d", 0.3783, 0.25, 0.125]], "relaxed_in": "r²SCAN+rVV10", "starting_structure": "a calculated one from the Materials Project"}, "values": {"magnetic_order": "ferromagnetic", "kind_of_order_is_decided_in_this_method": true, "net_moment_μB_per_formula_unit": 1.8, "magnetisation_T": 0.088, "site_moments_μB": {"La": 0.19, "Sn": -0.05}, "spin_polarisation_at_fermi_level_percent": 51, "with_spin_orbit": {"sizes_of_spin_moments_μB": {"La": 0.19}, "net_spin_moment_μB_per_formula_unit": 1.77}, "without_it_on_the_same_k_points": {"sizes_of_spin_moments_μB": {"La": 0.19}, "net_spin_moment_μB_per_formula_unit": 1.72}, "list_of_orders": [{"order": "parallel spins", "energy_meV_per_magnetic_atom": 0}, {"order": "no moments", "energy_meV_per_magnetic_atom": 6.6}]}, "ground_state": {"method": "r²SCAN+rVV10", "program": "dft", "energy_above_hull_meV_per_atom": 7}, "notes_on_the_results": {"notes": ["By their coarse meshes of k-points, the list's energies can be several meV off.", "DFT often gives a metal weak moments that the real one lacks, so this one's may not be real.", "This is the lowest state found from nine collinear starts. The list's distances and energies, per La, are from rougher runs with fewer k-points, on the structure relaxed from parallel spins. With the two compared states relaxed and with the full k-points, the best other state lies 6.3 meV per La higher.", "It isn't a half-metal: the minority spin has a gap of 0.25 eV, but the Fermi level lies 0.24 eV above it."]}}